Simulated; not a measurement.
{"material": "Ba₀.₅Pb₀.₅ZrO₃/LaScO₃ on Ba₀.₅Pb₀.₅ZrO₃(001)", "family": "junctions of perovskite oxides", "design": {"substrate": "Ba0.5Pb0.5ZrO3", "face": "001", "first": "Ba0.5Pb0.5ZrO3", "second": "LaScO3"}, "junction": "Ba₀.₅Pb₀.₅ZrO₃/LaScO₃ on Ba₀.₅Pb₀.₅ZrO₃(001)", "structure": "perovskite", "substrate": "Ba₀.₅Pb₀.₅ZrO₃", "face": "(001)", "method": {"program": "dft", "version": "0.2.0 for most permittivities and relaxations of superlattices", "settings": "PAW at 520 eV. Each layer is relaxed in r²SCAN as a strained bulk crystal. Its band edges are those of a dielectric-dependent hybrid, which is PBE0 with its share of exact exchange set once to the inverse of the layer's electronic permittivity in r²SCAN. r²SCAN adds the shifts from a finer k-mesh and from spin–orbit coupling. The potentials at the atoms of an r²SCAN superlattice line up the two layers, whose middles are held while the interfaces relax, and the barriers are the mean of its two interfaces'."}, "check_against_measurements": {"summary": "The barrier for holes was compared with five measured junctions (Schafranek et al., 2011; Treske et al., 2015; Baniecki et al., 2017; Kim et al., 2019; Hoffmann et al., 2026), which are too few for a verdict. Two of the five are photoemission values that their authors think 0.3 and 0.4 eV too small, and two more junctions were left out since laboratories disagree. Its mean error was 0.58 eV in a value, more than the measured values' mean size of 0.34 eV, and 0.43 eV in a change between two junctions, which beats predicting no change (0.73 eV) only through one of the five. Two barriers calculated as 1.1 eV were measured as 0.16 and 0.30 eV, and one calculated as −0.54 eV as 0.15 eV. HSE06, which hadn't been chosen beforehand, did better on the same five, with 0.37 eV in a value and 0.16 eV in a change. The barrier for electrons did worse than predicting no change, with a mean error of 1.2 eV on six junctions, whose values were derived from valence offsets and gaps, or from tunnelling fits that their authors call underestimates (Kim et al., 2017 and 2019; Cho et al., 2021). Alloys and the gaps are unchecked.", "properties": {"barrier for holes": {"bar": "missed, with too few cases, an error in a change of 0.43 eV, against a bar of 0.35 and 0.73 for predicting no change, and an error in a value of 0.58 eV, against a bar of 0.17", "least_change_taken_as_resolved": "0.75 eV"}}, "failed": {"barrier for electrons": "an error in a change of 0.83 eV, against a bar of 0.13 and 0.27 for predicting no change"}}, "warnings": "An alloy is one small ordered cell, the interfaces are undoped, and the atoms don't vibrate. Whether a layer could be grown, or would relax its strain, separate or take another structure, is untested. Each bulk layer keeps a centre of inversion, so a ferroelectric is calculated unpolarised. The superlattice's free planes can polarise. In five junctions with a titanate, barring their moves in the plane changed the r²SCAN line-up by up to 0.05 eV. Relaxed in the DFT code's r²SCAN, eleven alloys' lattice constants lay from 0.1% below to 0.8% above the interpolated ones, so an alloy's strains can be out by that much. Two B cations in equal amounts are in rock-salt order, whose gap may be far from a random alloy's. The layers share an AO plane at one interface and a BO₂ plane at the other, and the barriers are the mean of the two. Those planes leave no charge even where the cations' valences differ, so any electron gas is left out.", "definitions": "The barrier for electrons is the second layer's conduction edge less the first's, and that for holes is the first's valence edge less the second's. Of the four methods, the last is the result, and the only one that the check against measurements speaks of. The substrate only sets the lattice in the plane. Strain is positive under tension, against a lattice that in an alloy is interpolated linearly between calculated ones.", "barriers_from_the_first_layer_into_the_second_eV": {"r²SCAN": {"electrons": 0.656, "holes": 0.082}, "HSE06": {"electrons": 1.033, "holes": 0.287}, "dielectric-dependent hybrid": {"electrons": 1.063, "holes": 0.369}, "that hybrid with spin–orbit coupling": {"electrons": 1.203, "holes": 0.363}}, "calculated_alignment": "straddling (type I)", "layers": [{"material": "Ba₀.₅Pb₀.₅ZrO₃", "is_an_ordered_model_of_an_alloy": true, "strains_along_the_cell_vectors_in_the_plane_percent": [0.0, 0.0], "principal_strains_in_the_plane_percent": [0.0, 0.0], "strain_along_the_growth_percent": 0.57, "mean_bonds_A": {"Zr–O": 2.106}, "mean_B_O_B_angles_degrees": {"in the plane": 166.5, "across the plane": 163.1}, "electronic_permittivity_r2scan": 5.12, "share_of_exact_exchange": 0.195, "orbitals_of_the_edges_r2scan": {"valence": {"O 2p": 0.791, "Pb 6s": 0.2}, "conduction": {"O 2s": 0.007, "O 2p": 0.02, "Zr 4d": 0.905, "Pb 6p": 0.067}}, "gap_eV": {"r²SCAN": 3.491, "HSE06": 4.238, "dielectric-dependent hybrid": 4.523, "that hybrid with spin–orbit coupling": 4.388}, "structure_before_relaxing_A": {"symbols": ["O", "O", "O", "O", "O", "O", "O", "O", "O", "O", "O", "O", "Zr", "Zr", "Zr", "Zr", "Ba", "Pb", "Ba", "Pb"], "cell": [[5.896, 0.0, 0.0], [0.0, 5.896, 0.0], [0.0, 0.0, 8.339]], "positions": [[1.3266, 1.6214, -0.208455], [4.2746, 1.3266, 0.208455], [1.6214, 4.5694, -0.208455], [4.5694, 4.2746, 0.208455], [0.294828, 0.0, 2.08475], [2.653172, 2.948, 2.08475], [1.3266, 1.6214, 4.377955], [4.2746, 1.3266, 3.961045], [1.6214, 4.5694, 4.377955], [4.5694, 4.2746, 3.961045], [-0.294828, 0.0, 6.25425], [3.242828, 2.948, 6.25425], [0.0, 0.0, 0.0], [2.948, 2.948, 0.0], [0.0, 0.0, 4.1695], [2.948, 2.948, 4.1695], [2.948, 0.0, 2.08475], [0.0, 2.948, 2.08475], [2.948, 0.0, 6.25425], [0.0, 2.948, 6.25425]]}, "structure_after_relaxing_A": {"symbols": ["O", "O", "O", "O", "O", "O", "O", "O", "O", "O", "O", "O", "Zr", "Zr", "Zr", "Zr", "Ba", "Pb", "Ba", "Pb"], "cell": [[5.896, 0.0, 0.0], [0.0, 5.896, 0.0], [0.0, 0.0, 8.386213]], "positions": [[1.345693, 1.602285, 8.161794], [4.277226, 1.329272, -0.000574], [1.618774, 4.566728, 8.386787], [4.550307, 4.293715, 0.22442], [0.148348, 0.273035, 2.096553], [2.67568, 2.798966, 2.096553], [1.345693, 1.602285, 4.417526], [4.277226, 1.329272, 4.19368], [1.618774, 4.566728, 4.192533], [4.550307, 4.293715, 3.968687], [5.747652, -0.273035, 6.28966], [3.22032, 3.097034, 6.28966], [0.0, 0.0, 0.0], [2.948, 2.948, 0.0], [0.0, 0.0, 4.193107], [2.948, 2.948, 4.193107], [2.993153, -0.044964, 2.096553], [0.171545, 2.777278, 2.096553], [2.902847, 0.044964, 6.28966], [-0.171545, 3.118722, 6.28966]]}}, {"material": "LaScO₃", "is_an_ordered_model_of_an_alloy": false, "strains_along_the_cell_vectors_in_the_plane_percent": [2.84, 2.84], "principal_strains_in_the_plane_percent": [2.84, 2.84], "strain_along_the_growth_percent": -2.21, "mean_bonds_A": {"Sc–O": 2.134}, "mean_B_O_B_angles_degrees": {"in the plane": 149.8, "across the plane": 144.2}, "electronic_permittivity_r2scan": 4.63, "share_of_exact_exchange": 0.216, "orbitals_of_the_edges_r2scan": {"valence": {"O 2p": 0.976, "La 5p": 0.006, "La 5d": 0.008, "La 4f": 0.005}, "conduction": {"O 2p": 0.019, "Sc 3d": 0.63, "La 5d": 0.094, "La 4f": 0.256}}, "gap_eV": {"r²SCAN": 4.229, "HSE06": 5.557, "dielectric-dependent hybrid": 5.955, "that hybrid with spin–orbit coupling": 5.953}, "structure_before_relaxing_A": {"symbols": ["O", "O", "O", "O", "O", "O", "O", "O", "O", "O", "O", "O", "Sc", "Sc", "Sc", "Sc", "La", "La", "La", "La"], "cell": [[5.896, 0.0, 0.0], [0.0, 5.896, 0.0], [0.0, 0.0, 7.971772]], "positions": [[1.3266, 1.6214, -0.199311], [4.2746, 1.3266, 0.199311], [1.6214, 4.5694, -0.199311], [4.5694, 4.2746, 0.199311], [0.294775, 0.0, 1.992943], [2.653225, 2.948, 1.992943], [1.3266, 1.6214, 4.185197], [4.2746, 1.3266, 3.786575], [1.6214, 4.5694, 4.185197], [4.5694, 4.2746, 3.786575], [-0.294775, 0.0, 5.978829], [3.242775, 2.948, 5.978829], [0.0, 0.0, 0.0], [2.948, 2.948, 0.0], [0.0, 0.0, 3.985886], [2.948, 2.948, 3.985886], [2.948, 0.0, 1.992943], [0.0, 2.948, 1.992943], [2.948, 0.0, 5.978829], [0.0, 2.948, 5.978829]]}, "structure_after_relaxing_A": {"symbols": ["O", "O", "O", "O", "O", "O", "O", "O", "O", "O", "O", "O", "Sc", "Sc", "Sc", "Sc", "La", "La", "La", "La"], "cell": [[5.896, 0.0, 0.0], [0.0, 5.896, 0.0], [0.0, 0.0, 7.927758]], "positions": [[1.208437, 1.754398, 7.518206], [4.156437, 1.193602, 0.409552], [1.739563, 4.702398, 7.518206], [4.687563, 4.141602, 0.409552], [0.601821, 0.216093, 1.98194], [2.346179, 3.164093, 1.98194], [1.208437, 1.754398, 4.373431], [4.156437, 1.193602, 3.554327], [1.739563, 4.702398, 4.373431], [4.687563, 4.141602, 3.554327], [5.294179, -0.216093, 5.945819], [3.549821, 2.731907, 5.945819], [0.0, -0.0, -0.0], [2.948, 2.948, -0.0], [0.0, -0.0, 3.963879], [2.948, 2.948, 3.963879], [2.987906, -0.257052, 1.98194], [-0.039906, 2.690948, 1.98194], [2.908094, 0.257052, 5.945819], [0.039906, 3.205052, 5.945819]]}}], "superlattice": {"thicknesses_A": {"Ba₀.₅Pb₀.₅ZrO₃": 23.1, "LaScO₃": 25.8}, "atoms_held": [1, 3, 6, 8, 11, 14, 17, 20, 23, 26, 29, 31, 34, 36, 39, 42, 45, 48, 51, 53, 56, 59, 63, 66, 70, 73, 76, 79, 82, 85, 89, 92, 95, 98, 102, 105, 108, 111, 115, 118], "structure_before_relaxing_A": {"symbols": ["O", "O", "O", "O", "O", "O", "O", "O", "O", "O", "O", "O", "O", "O", "O", "O", "O", "O", "O", "O", "O", "O", "O", "O", "O", "O", "O", "O", "O", "O", "O", "O", "O", "Zr", "Zr", "Zr", "Zr", "Zr", "Zr", "Zr", "Zr", "Zr", "Zr", "Zr", "Ba", "Ba", "Ba", "Pb", "Pb", "Pb", "Ba", "Ba", "Pb", "Pb", "Pb", "O", "O", "O", "O", "O", "O", "O", "O", "O", "O", "O", "O", "O", "O", "O", "O", "O", "O", "O", "O", "O", "O", "O", "O", "O", "O", "O", "O", "O", "O", "O", "O", "O", "O", "O", "O", "O", "O", "O", "Sc", "Sc", "Sc", "Sc", "Sc", "Sc", "Sc", "Sc", "Sc", "Sc", "Sc", "Sc", "Sc", "La", "La", "La", "La", "La", "La", "La", "La", "La", "La", "La", "La", "La"], "cell": [[5.896, 0.0, 0.0], [0.0, 5.896, 0.0], [0.0, 0.0, 48.827299]], "positions": [[1.345693, 1.602285, 48.60288], [1.345693, 1.602285, 8.161794], [1.345693, 1.602285, 16.548007], [4.277226, 1.329272, 8.385639], [4.277226, 1.329272, 16.771852], [1.618774, 4.566728, 0.000574], [1.618774, 4.566728, 8.386787], [1.618774, 4.566728, 16.773], [4.550307, 4.293715, 8.610633], [4.550307, 4.293715, 16.996846], [0.148348, 0.273035, 2.096553], [0.148348, 0.273035, 10.482766], [0.148348, 0.273035, 18.868979], [2.67568, 2.798966, 2.096553], [2.67568, 2.798966, 10.482766], [2.67568, 2.798966, 18.868979], [1.345693, 1.602285, 4.417526], [1.345693, 1.602285, 12.803739], [1.345693, 1.602285, 21.189952], [4.277226, 1.329272, 4.19368], [4.277226, 1.329272, 12.579893], [4.277226, 1.329272, 20.966106], [1.618774, 4.566728, 4.192533], [1.618774, 4.566728, 12.578746], [1.618774, 4.566728, 20.964959], [4.550307, 4.293715, 3.968687], [4.550307, 4.293715, 12.3549], [4.550307, 4.293715, 20.741113], [5.747652, 5.622965, 6.28966], [5.747652, 5.622965, 14.675873], [3.22032, 3.097034, 6.28966], [3.22032, 3.097034, 14.675873], [3.22032, 3.097034, 23.062086], [-0.0, -0.0, -0.0], [-0.0, -0.0, 8.386213], [-0.0, -0.0, 16.772426], [2.948, 2.948, 8.386213], [2.948, 2.948, 16.772426], [-0.0, -0.0, 4.193107], [-0.0, -0.0, 12.57932], [-0.0, -0.0, 20.965533], [2.948, 2.948, 4.193107], [2.948, 2.948, 12.57932], [2.948, 2.948, 20.965533], [2.993153, 5.851036, 2.096553], [2.993153, 5.851036, 10.482766], [2.993153, 5.851036, 18.868979], [0.171545, 2.777278, 2.096553], [0.171545, 2.777278, 10.482766], [0.171545, 2.777278, 18.868979], [2.902847, 0.044964, 6.28966], [2.902847, 0.044964, 14.675873], [5.724455, 3.118722, 6.28966], [5.724455, 3.118722, 14.675873], [5.724455, 3.118722, 23.062086], [1.208437, 1.754398, 24.634473], [1.208437, 1.754398, 32.562231], [1.208437, 1.754398, 40.489989], [4.156437, 1.193602, 25.453577], [4.156437, 1.193602, 33.381335], [4.156437, 1.193602, 41.309093], [4.156437, 1.193602, 0.409552], [1.739563, 4.702398, 24.634473], [1.739563, 4.702398, 32.562231], [1.739563, 4.702398, 40.489989], [4.687563, 4.141602, 25.453577], [4.687563, 4.141602, 33.381335], [4.687563, 4.141602, 41.309093], [4.687563, 4.141602, 0.409552], [0.601821, 0.216093, 27.025965], [0.601821, 0.216093, 34.953723], [0.601821, 0.216093, 42.881481], [2.346179, 3.164093, 27.025965], [2.346179, 3.164093, 34.953723], [2.346179, 3.164093, 42.881481], [1.208437, 1.754398, 29.417456], [1.208437, 1.754398, 37.345214], [1.208437, 1.754398, 45.272972], [4.156437, 1.193602, 28.598352], [4.156437, 1.193602, 36.52611], [4.156437, 1.193602, 44.453868], [1.739563, 4.702398, 29.417456], [1.739563, 4.702398, 37.345214], [1.739563, 4.702398, 45.272972], [4.687563, 4.141602, 28.598352], [4.687563, 4.141602, 36.52611], [4.687563, 4.141602, 44.453868], [5.294179, 5.679907, 23.062086], [5.294179, 5.679907, 30.989844], [5.294179, 5.679907, 38.917602], [5.294179, 5.679907, 46.84536], [3.549821, 2.731907, 30.989844], [3.549821, 2.731907, 38.917602], [3.549821, 2.731907, 46.84536], [-0.0, -0.0, 25.044025], [-0.0, -0.0, 32.971783], [-0.0, -0.0, 40.899541], [2.948, 2.948, 25.044025], [2.948, 2.948, 32.971783], [2.948, 2.948, 40.899541], [2.948, 2.948, -0.0], [-0.0, -0.0, 29.007904], [-0.0, -0.0, 36.935662], [-0.0, -0.0, 44.86342], [2.948, 2.948, 29.007904], [2.948, 2.948, 36.935662], [2.948, 2.948, 44.86342], [2.987906, 5.638948, 27.025965], [2.987906, 5.638948, 34.953723], [2.987906, 5.638948, 42.881481], [5.856094, 2.690948, 27.025965], [5.856094, 2.690948, 34.953723], [5.856094, 2.690948, 42.881481], [2.908094, 0.257052, 23.062086], [2.908094, 0.257052, 30.989844], [2.908094, 0.257052, 38.917602], [2.908094, 0.257052, 46.84536], [0.039906, 3.205052, 30.989844], [0.039906, 3.205052, 38.917602], [0.039906, 3.205052, 46.84536]]}, "structure_after_relaxing_A": {"symbols": ["O", "O", "O", "O", "O", "O", "O", "O", "O", "O", "O", "O", "O", "O", "O", "O", "O", "O", "O", "O", "O", "O", "O", "O", "O", "O", "O", "O", "O", "O", "O", "O", "O", "Zr", "Zr", "Zr", "Zr", "Zr", "Zr", "Zr", "Zr", "Zr", "Zr", "Zr", "Ba", "Ba", "Ba", "Pb", "Pb", "Pb", "Ba", "Ba", "Pb", "Pb", "Pb", "O", "O", "O", "O", "O", "O", "O", "O", "O", "O", "O", "O", "O", "O", "O", "O", "O", "O", "O", "O", "O", "O", "O", "O", "O", "O", "O", "O", "O", "O", "O", "O", "O", "O", "O", "O", "O", "O", "O", "Sc", "Sc", "Sc", "Sc", "Sc", "Sc", "Sc", "Sc", "Sc", "Sc", "Sc", "Sc", "Sc", "La", "La", "La", "La", "La", "La", "La", "La", "La", "La", "La", "La", "La"], "cell": [[5.896, 0.0, 0.0], [0.0, 5.896, 0.0], [0.0, 0.0, 48.827299]], "positions": [[1.311557, 1.620213, 48.409297], [1.345693, 1.602285, 8.161794], [1.523995, 1.449795, 16.584345], [4.277226, 1.329272, 8.385639], [4.476986, 1.539631, 16.906541], [1.665584, 4.628477, -0.388119], [1.618774, 4.566728, 8.386787], [1.516915, 4.482379, 16.710168], [4.550307, 4.293715, 8.610633], [4.406299, 4.464778, 16.926675], [0.179875, -0.088676, 2.095305], [0.148348, 0.273035, 10.482766], [0.175267, 0.162875, 18.88557], [2.984471, 2.926643, 2.106879], [2.67568, 2.798966, 10.482766], [2.915807, 2.955666, 18.886346], [1.470504, 1.460606, 4.37849], [1.345693, 1.602285, 12.803739], [1.663299, 1.329637, 21.236787], [4.334516, 1.353469, 4.166666], [4.277226, 1.329272, 12.579893], [4.578028, 1.654704, 20.676907], [1.581332, 4.507295, 4.290548], [1.618774, 4.566728, 12.578746], [1.459204, 4.438405, 21.235356], [4.548419, 4.290357, 4.006481], [4.550307, 4.293715, 12.3549], [4.223902, 4.66384, 20.969365], [5.718248, 5.618328, 6.292336], [5.747652, 5.622965, 14.675873], [3.251475, 3.08722, 6.289827], [3.22032, 3.097034, 14.675873], [3.33971, 2.669156, 23.01426], [-0.02579, 0.067714, 0.032036], [0.0, 0.0, 8.386213], [-0.005743, -0.023618, 16.786376], [2.948, 2.948, 8.386213], [2.873194, 2.97791, 16.782004], [-0.005245, 0.042256, 4.197513], [0.0, 0.0, 12.57932], [-0.011887, -0.023974, 20.994518], [2.856159, 2.948787, 4.185028], [2.948, 2.948, 12.57932], [2.923305, 2.98517, 21.004304], [2.923054, 5.893942, 2.130872], [2.993153, 5.851036, 10.482766], [2.917865, 5.897792, 18.88135], [-0.388024, 3.124957, 2.137508], [0.171545, 2.777278, 10.482766], [-0.316103, 2.684489, 18.811742], [2.907932, 0.041911, 6.30096], [2.902847, 0.044964, 14.675873], [5.667936, 3.169624, 6.269841], [5.724455, 3.118722, 14.675873], [5.842346, 2.765636, 23.135263], [1.225043, 1.738167, 24.795467], [1.208437, 1.754398, 32.562231], [1.210679, 1.754563, 40.487685], [4.171277, 1.193753, 25.413413], [4.156437, 1.193602, 33.381335], [4.161653, 1.201115, 41.315173], [4.192248, 1.205173, 0.11793], [1.886312, 4.803613, 24.688638], [1.739563, 4.702398, 32.562231], [1.737614, 4.703359, 40.489581], [4.710256, 4.143592, 25.37532], [4.687563, 4.141602, 33.381335], [4.683621, 4.149282, 41.313635], [4.686246, 4.169553, 0.210995], [0.583514, 0.166082, 27.020663], [0.601821, 0.216093, 34.953723], [0.603178, 0.222727, 42.874932], [2.36314, 3.176662, 27.021837], [2.346179, 3.164093, 34.953723], [2.343002, 3.166112, 42.874994], [1.215491, 1.742981, 29.397113], [1.208437, 1.754398, 37.345214], [1.19126, 1.764355, 45.271765], [4.17079, 1.196401, 28.5807], [4.156437, 1.193602, 36.52611], [4.14122, 1.17857, 44.48257], [1.739667, 4.69123, 29.429177], [1.739563, 4.702398, 37.345214], [1.750013, 4.719154, 45.248492], [4.69438, 4.131746, 28.586853], [4.687563, 4.141602, 36.52611], [4.700118, 4.133273, 44.462482], [5.453471, 6.160375, 23.012108], [5.292291, 5.675274, 30.988404], [5.294179, 5.679907, 38.917602], [5.350284, 5.672875, 46.83205], [3.552212, 2.727209, 30.987609], [3.549821, 2.731907, 38.917602], [3.505233, 2.786689, 46.825749], [0.061742, -0.079545, 25.041466], [0.0, 0.0, 32.971783], [0.000806, 0.003781, 40.893504], [2.930985, 2.931682, 25.049447], [2.948, 2.948, 32.971783], [2.947241, 2.950366, 40.896111], [2.950343, 2.98286, 0.000643], [-0.001194, -0.019235, 29.003939], [0.0, 0.0, 36.935662], [0.017992, -0.00545, 44.842411], [2.957922, 2.950395, 29.001448], [2.948, 2.948, 36.935662], [2.930547, 2.955959, 44.859682], [2.995998, 5.645561, 26.996148], [2.987906, 5.638948, 34.953723], [2.99184, 5.639467, 42.879716], [5.8623, 2.647561, 27.002446], [5.856094, 2.690948, 34.953723], [5.854644, 2.695007, 42.879783], [2.994351, 0.160263, 23.058916], [2.906505, 0.253643, 30.983189], [2.908094, 0.257052, 38.917602], [2.927694, 0.264149, 46.835368], [0.045664, 3.197499, 30.977124], [0.039906, 3.205052, 38.917602], [0.002896, 3.193199, 46.85939]]}}, "run_times": ["r²SCAN relaxation of a strained layer in the DFT code, 4 runs (20 atoms): 39 to 204 s each on 16 vCPUs (AMD EPYC, Intel Xeon).", "r²SCAN bands and permittivity of a strained layer in the DFT code, 2 runs (20 atoms): 88 to 154 s each on 16 vCPUs (AMD EPYC, Intel Xeon).", "r²SCAN, HSE06, dielectric-dependent hybrid and spin–orbit levels of a strained layer in the DFT code, 2 runs (20 atoms): 118 to 283 s each on 16 vCPUs (AMD EPYC).", "r²SCAN relaxation of the superlattice (120 atoms): 755 s on 16 vCPUs (Intel Xeon)."]}